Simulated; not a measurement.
{"step": "Mo(CH2CHCH2)Cp(CO)* → Mo(CH2CHCH2)(Cp)* + CO*", "abbreviations": {"Cp": "cyclopentadienyl, C5H5"}, "face": "Mo(111)", "about": "Part of a network of reactions for the thermal atomic layer deposition of Mo on itself. The slab was cut from the crystal at rev-vdW-DF2's lattice (a = 3.149 Å), and is 9.7 Å thick, with its lowest 50% of atoms held. In rev-vdW-DF2 its surface energy is 8% above that of the lowest face that was tried, (110). In rev-vdW-DF2's tests of this slab with Cl, CO and an adatom, a finer k-mesh than the energies' moved an energy of adsorption by up to 0.03 eV (1.5%), a wider cell (where the site was the same) by 0.010 eV (0.6%), and more held layers by 0.06 eV (3.7%), where the percentages are of those energies' mean size.", "method": "Plane-wave PAW DFT in our DFT code. rev-vdW-DF2 made the structures and vibrations, from starts that learned potentials proposed, and r²SCAN+rVV10, optB88-vdW and RPBE are single points on those structures. optB88-vdW is close kin to rev-vdW-DF2, so their agreement shows little, and RPBE has no dispersion, so it binds large fragments too weakly. A star marks what is adsorbed. Each fragment is alone in its cell on a clean face, where a film that grows is crowded and rough. Energies are electronic, with no zero-point energy unless they say so. The slab is Mo108, with its lowest 54 atoms held, in a cell of 1.55 nm² by 27.5 Å, with a dipole correction. Its k-mesh is 2×2 shifted for structures and 2×2 shifted for energies, which are extrapolated from a Gaussian smearing of 0.2 eV. Each energy had a search for lower electronic states. rev-vdW-DF2's also tested for a magnet, and the other methods have spin only where it found one. Wavenumbers are with the slab held still, so by the reduced mass the stretch of a bond to one of its atoms is too low, by up to about half where that atom is much the lighter. Reactants and products are each at their lowest found, and apart, from runs that aren't among those timed here. Atoms count as bonded within 1.22 times the sum of their covalent radii plus 0.1 Å, and hollows of different stacking aren't told apart.", "search": "The learned potential PET-MAD began 18 scans and 40 guesses with the bonds half made, and refined the lowest, which it also tried at 24 other places. Another learned potential climbed from 32 copies of the lowest tops. DFT tried 4 of the lowest paths, and a lower one may exist. Moves between sites and conformers are taken to be faster than the step. One calculator jumped between all these structures, which is the likely cause of any warning on its trajectory's energy.", "known_errors": ["Against 15 barriers of small molecules on Ru, Rh, Ir and NiAl, derived from measurements (three are those of functionals that match molecular beams, one of them RPBE), the mean absolute error was 0.41 eV (46% of the mean size) in rev-vdW-DF2, 0.50 (55%) in r²SCAN+rVV10, 0.35 (39%) in optB88-vdW and 0.16 (18%) in RPBE. On average rev-vdW-DF2 put the 7 from the gas 0.56 eV (77%) too low, the 5 splittings on the surface 0.29 eV (31%) too low and the 3 recombinations 0.28 eV (22%) too high. In rev-vdW-DF2, 29 differences between them of over 0.2 eV (0.87 on average) were 58% off, and 86% had the right sign. So rev-vdW-DF2 missed our pass mark (0.2 eV and 25%, with differences under 50% off and 85% right in sign). RPBE met it. Trends between faces are barely tested. No measured case had a halogen, a precursor or a large ligand, or was on Mo or a silicide.", "In all 26 whole reactions that were checked against tabulated enthalpies (of metal halides, carbonyls and RuO₄), all four methods put the way from the gaseous precursor to the film too far uphill, by a mean 1.6 to 1.9 eV a molecule (47% to 57% of the mean size). Their spread doesn't show this error, and how it's shared among the steps is unknown.", "A random 162 steps were searched again on PET-MAD alone, about three times as hard and from another seed. In rev-vdW-DF2 its top was over 0.1 eV lower (about 14% of a typical barrier) in 24, and that much higher in 11. Only 10 of the lower ones were converged saddles that lead to the products, and those were at most 0.5 eV lower.", "As a test of the program alone, VASP made r²SCAN+rVV10 single points on the same structures for 1099 steps of smaller fragments without spin. Its barriers differed from our DFT code's by a mean 0.004 eV (0.6% of their mean size), and by at most 0.03."], "outcome": "The top is a saddle that was converged on DFT's forces, with a negative curvature along its mode. DFT relaxations from its two sides gave the structures before and after it. Those could stop at 0.05 eV/Å, so either may be a shelf and no true minimum.", "top_above_the_reactants_eV": {"rev-vdW-DF2": 0.02, "r²SCAN+rVV10": 0.01, "optB88-vdW": 0.01, "RPBE": -0.01, "range": "0.03 eV, of values near zero (0.01 eV without RPBE)"}, "reaction_energy_eV": {"rev-vdW-DF2": -0.31, "r²SCAN+rVV10": -0.31, "optB88-vdW": -0.29, "RPBE": -0.53, "range": "0.24 eV, 67% of their mean size (0.02 eV without RPBE)", "signs": "agree"}, "rates": {"about": "By transition-state theory, at kT/h over the highest in free energy of the top and the two sides, with no tunnelling, diffusion or count of equivalent paths. Where two fragments meet, a constant is per site, and is to be multiplied by both coverages. The adsorbate's atoms vibrate harmonically on a rigid slab, with imaginary modes and those under 50 cm⁻¹ raised to that, which understates the entropy of what is loosely bound.", "°C": [200, 300, 400], "forward": {"rev-vdW-DF2_zero_point_change_to_the_top_eV": -0.01, "rev-vdW-DF2_prefactor_over_the_top_at_300_°C_per_s": "6.7e+12", "log10_rate_constant_per_s": {"rev-vdW-DF2": [12.7, 12.7, 12.7], "r²SCAN+rVV10": [12.8, 12.8, 12.8], "optB88-vdW": [12.8, 12.8, 12.8], "RPBE": [12.9, 12.9, 12.9], "range": [0.2, 0.2, 0.2], "range_without_RPBE": [0.1, 0.1, 0.1]}}, "backward": {"rev-vdW-DF2_zero_point_change_to_the_top_eV": 0.02, "rev-vdW-DF2_prefactor_over_the_top_at_300_°C_per_s": "1.3e+12", "log10_rate_constant_per_s": {"rev-vdW-DF2": [8.4, 9.0, 9.5], "r²SCAN+rVV10": [8.5, 9.1, 9.6], "optB88-vdW": [8.7, 9.3, 9.7], "RPBE": [6.3, 7.3, 8.0], "range": [2.4, 2.0, 1.7], "range_without_RPBE": [0.3, 0.3, 0.2]}}}, "in_rev-vdW-DF2": {"apart": {"Mo(CH2CHCH2)Cp(CO)*": "Mo to 7 Mo; C to 1 Mo (×6); H to 1 Mo (×2); C to 2 Mo (×2); O to 2 Mo", "Mo(CH2CHCH2)(Cp)*": "Mo to 7 Mo; C to 1 Mo (×6); H to 1 Mo (×2); C to 2 Mo", "CO*": "C to 4 Mo; O to 1 Mo"}, "along_the_path": {"before": {"eV_against_the_top_on_the_structures_mesh": -0.02, "parting_Mo1–C20_Å": 2.18, "bonded": "Mo to 7 Mo; C to 1 Mo (×6); H to 1 Mo (×2); C to 2 Mo (×2); O to 2 Mo"}, "top": {"eV_against_the_top_on_the_structures_mesh": 0.0, "parting_Mo1–C20_Å": 2.41, "bonded": "Mo to 7 Mo; C to 1 Mo (×6); H to 1 Mo (×2); C to 2 Mo (×2); O to 2 Mo"}, "after": {"eV_against_the_top_on_the_structures_mesh": -0.59, "parting_Mo1–C20_Å": 3.62, "bonded": "Mo to 7 Mo; C to 1 Mo (×6); C to 2 Mo; H to 1 Mo; C to 4 Mo; O to 1 Mo"}}, "at_the_top": {"bonds_to_the_slab_Å": {"Mo1–Mo(s)": [2.59, 2.67, 2.84, 2.88, 3.01, 3.03, 3.27], "C2–Mo(s)": [2.33], "H4–Mo(s)": [2.12], "C7–Mo(s)": [2.43, 2.46], "H9–Mo(s)": [2.07], "C10–Mo(s)": [2.39], "C12–Mo(s)": [2.44], "C14–Mo(s)": [2.4], "C16–Mo(s)": [2.31], "C18–Mo(s)": [2.32], "C20–Mo(s)": [2.0, 2.17], "O21–Mo(s)": [2.23, 2.32]}, "own_bonds_Å": {"Mo1–C2": 2.37, "C2–H4": 1.14, "Mo1–C5": 2.17, "C2–C5": 1.45, "Mo1–C7": 2.34, "C5–C7": 1.46, "C7–H9": 1.17, "C10–C12": 1.43, "C12–C14": 1.41, "Mo1–C16": 2.54, "C14–C16": 1.44, "C10–C18": 1.42, "C16–C18": 1.44, "Mo1–C20": 2.41, "C20–O21": 1.29}, "bader_charge_e": -1.89, "bader_charges_e": {"Mo1": 0.64, "C2": -0.36, "C5": -0.17, "C7": -0.4, "C10": -0.16, "C12": -0.11, "C14": -0.12, "C16": -0.24, "C18": -0.12, "C20": 0.03, "O21": -1.15}, "work_function_eV": {"clean": 4.27, "with_it": 3.82}, "d_band_centre_of_the_bonded_atoms_when_clean_eV": -0.16, "largest_move_of_a_slab_atom_Å": 0.37, "wavenumbers_cm-1": "109i 76 101 117 146 151 166 192 206 231 242 256 286 291 309 341 366 398 447 508 529 564 568 687 708 747 756 767 781 795 808 850 858 927 949 962 983 1017 1026 1049 1070 1092 1094 1144 1215 1225 1271 1310 1314 1350 1359 1387 1398 2185 2522 2836 2919 3008 3041 3068 3087 3136 3178", "structure_Å": "Mo1 0.00 0.00 1.04; C2 1.81 0.86 2.30; H3 1.67 1.66 3.04; H4 2.90 0.85 1.97; C5 1.35 -0.47 2.68; H6 0.97 -0.70 3.67; C7 1.64 -1.53 1.71; H8 1.46 -2.56 2.10; H9 2.74 -1.48 1.35; C10 -3.72 2.24 2.14; H11 -4.78 2.47 2.07; C12 -2.66 3.20 2.16; H13 -2.76 4.27 2.02; C14 -1.45 2.53 2.42; H15 -0.47 2.99 2.54; C16 -1.74 1.12 2.53; H17 -1.08 0.35 2.98; C18 -3.16 0.95 2.37; H19 -3.70 0.01 2.44; C20 -1.54 -1.84 1.22; O21 -2.80 -1.84 1.45; Mo(s) -0.04 0.21 -1.54; Mo(s) -0.02 2.78 -0.68; Mo(s) 2.25 -1.11 -0.63; Mo(s) -2.27 -1.06 -0.66; Mo(s) -2.26 1.64 0.34; Mo(s) 0.03 -2.53 0.19; Mo(s) 2.17 1.59 0.12; Mo(s) -4.46 -2.41 0.06"}}, "notes": ["Whatever has over nine atoms other than H is in a wider cell than the rest. Each energy is taken against its own cell's clean slab."], "doubts": ["Some of these results are doubtful; see the notes after them."], "notes_on_the_results": {"doubts": ["Mo(CH2CHCH2)Cp(CO)* has a ring that lies on the slab, and holds its Mo by only one carbon, so it's well on the way to splitting.", "Mo(CH2CHCH2)(Cp)* has a ring that lies on the slab, and holds its Mo by only one carbon, so it's well on the way to splitting.", "The minimum just after the top lies 0.25 eV below the products apart, so the way back from there is that much higher."]}, "run_times": ["a search for a fragment's poses with the learned potential PET-MAD (129 atoms): 1,697 s on 16 vCPUs (AMD EPYC).", "a search for a step's saddles with the learned potential PET-MAD (129 atoms): 1,369 s on 16 vCPUs (AMD EPYC).", "rev-vdW-DF2 search for a saddle and its ends in our DFT code, with the learned potential PET-MAD choosing the steps, 2 runs (129 atoms): 1,274 to 7,014 s each on 16 vCPUs (Intel Xeon).", "rev-vdW-DF2 relaxation of a slab in our DFT code (108 atoms): 110 s on 16 vCPUs (AMD EPYC).", "rev-vdW-DF2 single point on a slab in our DFT code, with a search for lower electronic states, 3 runs (108 to 129 atoms): 54 to 904 s each on 16 vCPUs (AMD EPYC).", "r²SCAN+rVV10 single point on a slab in our DFT code, with a search for lower electronic states, 2 runs (108 to 129 atoms): 330 to 433 s each on 16 vCPUs (AMD EPYC, Intel Xeon).", "optB88-vdW single point on a slab in our DFT code, with a search for lower electronic states, 2 runs (108 to 129 atoms): 64 to 128 s each on 16 vCPUs (AMD EPYC, Intel Xeon).", "RPBE single point on a slab in our DFT code, with a search for lower electronic states, 2 runs (108 to 129 atoms): 70 to 81 s each on 16 vCPUs (AMD EPYC).", "searches for saddles and their ends with a learned potential, and not DFT (129 atoms): 34 s on one shared H100.", "rev-vdW-DF2 force constants of an adsorbate by finite differences in our DFT code, 4 runs (129 atoms): 1,620 to 4,798 s each on 16 vCPUs (AMD EPYC, Intel Xeon)."]}